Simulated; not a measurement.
{"formula": "Sc4Ta2Ga3C3", "space_group": "C2/c", "property": "electric field gradients and quadrupole couplings", "method": {"name": "r²SCAN", "program": "dft", "known_error": "In our tests on 74 crystals, 83 quadrupole couplings of various elements lay typically 10% from the measured ones, and within 25% four times in five, though small ones can be far off."}, "notes": ["The gradients are for atoms at rest. Vzz is the tensor's principal value of largest size. A coupling is the size of eQVzz/h, for the isotope's tabulated quadrupole moment Q (Stone, IAEA, INDC(NDS)-0833, 2021). A site's number counts its element's sites in the structure's order.", "Spin–orbit coupling is left out, which can move the gradients at and beside Ta. In our tests it moved some heavy elements' by next to nothing, and Bi's in Bi₂Se₃ by over half."], "caution": "Some of these results are doubtful; see the notes after them.", "values": {"sites": {"Sc1": {"Vzz_1e21_V_per_m2": 1.28, "asymmetry": 0.55, "isotope": "45Sc", "quadrupole_coupling_size_MHz": 6.82, "highest_NQR_line_MHz": 1.42}, "Sc2": {"Vzz_1e21_V_per_m2": 1.28, "asymmetry": 0.54, "isotope": "45Sc", "quadrupole_coupling_size_MHz": 6.83, "highest_NQR_line_MHz": 1.42}, "Ta": {"Vzz_1e21_V_per_m2": 6.8, "asymmetry": 0.03, "isotope": "181Ta", "quadrupole_coupling_size_MHz": 522, "highest_NQR_line_MHz": 112}, "Ga1": {"Vzz_1e21_V_per_m2": -16.0, "asymmetry": 0.51, "Vzz_axis": "at 89° to its shortest bond (to Ga)", "isotope": "69Ga", "quadrupole_coupling_size_MHz": 66.1, "highest_NQR_line_MHz": 34.4}, "Ga2": {"Vzz_1e21_V_per_m2": -16.1, "asymmetry": 0.53, "Vzz_axis": "at 89° to its shortest bond (to Ga)", "isotope": "69Ga", "quadrupole_coupling_size_MHz": 66.7, "highest_NQR_line_MHz": 34.9}, "C1": {"Vzz_1e21_V_per_m2": -1.42, "asymmetry": 0.11}, "C2": {"Vzz_1e21_V_per_m2": 0.84, "asymmetry": 0.1}}}, "structure": {"cell": {"a": 9.791, "b": 5.649, "c": 14.167, "beta": 103.82}, "sites": [["Sc", "8f", 0.1155, 0.0749, 0.0954], ["Sc", "8f", 0.2133, 0.0892, 0.4047], ["Ta", "8f", 0.0611, 0.4123, 0.922], ["Ga", "4e", 0, 0.8595, 0.25], ["Ga", "8f", 0.137, 0.4472, 0.2483], ["C", "4c", 0.25, 0.25, 0], ["C", "8f", 0.0788, 0.2635, 0.5]], "relaxed_in": "r²SCAN", "starting_structure": "a calculated one from the Open Quantum Materials Database"}, "ground_state": {"method": "r²SCAN", "program": "dft", "energy_above_hull_meV_per_atom": 25, "magnetic_order": "none"}, "notes_on_the_results": {"notes": ["By Löwdin's projections, Ga1's p orbital along the axis of Vzz holds 1.10 electrons, and the two across it 0.67 each on average; Ga2's p orbital along the axis of Vzz holds 1.10 electrons, and the two across it 0.67 each on average. These counts move charge from anions to cations, so they compare only between sites with like neighbours, and to about 0.03 electron. In our tests such counts followed large changes of a gradient, but not always those of about 10%.", "At Sc1, Sc2, Ta, C1 and C2, a coarser mesh of k-points may change the gradient by up to a quarter, or by 0.04 × 10²¹ V/m² where it is small."]}, "run_times": {"this_property": ["r²SCAN single point with electric field gradients, 2 runs (24 atoms): 23 s (243 k-points) and 38 s (484 k-points) on 16 vCPUs (AMD EPYC).", "r²SCAN single point (24 atoms, 243 k-points): 37 s on 16 vCPUs (AMD EPYC).", "Together these used 26 vCPU-minutes."]}}